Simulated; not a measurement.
{"film": "amorphous AlN", "guest": "Ag", "method": "Plane-wave PAW DFT in our DFT code, at Γ, in fixed periodic cells with one added atom of the guest. Many starts were proposed by a learned potential, and r²SCAN found every structure here, with a cutoff of 330 eV, coarse grids and a held total spin. Energies are single points at those structures, with a free spin and the program's search for lower electronic states, in r²SCAN, r²SCAN+rVV10 and PBEsol at 570 eV, and in HSE06 and DD-PBE0 at 510 eV. (The cutoffs are smooth, and the program's warnings quote their upper ends, 10% higher.) Another method may prefer another site, spin or path than r²SCAN's. DD-PBE0 is PBE0 with 1/ε∞ of exact exchange, here 0.23. A full shell with a wide gap was tested for a magnetic state only in r²SCAN. There is no spin–orbit coupling, and no thermal or zero-point term. A cell's highest filled and lowest empty Kohn–Sham levels are given where they lie at the guest, shifted for its images, which can put them outside the gap.", "cells": "The film is modelled by 6 periodic cells, with no surface, which were chosen from 12 for a low energy and a wide gap. First the learned potential PET-MAD-S 1.6 quenched them from the melt at a median rate of about 100 K/ps, with springs to keep hot anions from pairing. r²SCAN, in an earlier build of our DFT code, then aged each by keeping whichever of over 100 local disturbances lowered it, and r²SCAN+rVV10 relaxed it to zero stress. This record uses 3 of them.", "check_against_measurements": "We found no measured energy of solution or charge level to check these against. Ten ions' bonds in silica, two silicate glasses and As₂Se₃ were a mean of 3.7% from those in X-ray absorption, and mostly too long, which missed our mark of 3%. The measured ions have compensating charges nearby, which these lack, and six are in a glass of another composition.", "known_errors": "Cells scatter by a median 0.14 eV, and in 10 trials another seed's first search moved the stablest energy by a mean of 0.15 eV (each about 6% of a typical one), and at worst by 0.65 eV. In cells four times as large, 9 energies at charge +1 moved by a mean of 0.02 eV (about 1%), 16 at +2 by 0.10 eV (2%), and 10 at higher charges by 0.25 eV (5%), and at worst by 0.53 eV. About a tenth of charged sites have a potential that is centred away from the guest, and can be further off. VASP's r²SCAN, at the same structures, differed from 21 energies of solution by a mean of 0.04 eV (1.5%). A search twice as hard found a site over 0.1 eV lower for 16 of 81 charges, and ended that much higher for 3. Real films have rarer and deeper sites, and other defects, than a few small cells do, and their density may differ.", "film_alone": {"atoms_in_a_cell": {"Al": 54, "N": 54}, "density_g_per_cm3": 3.11, "r²SCAN_permittivity_at_Γ_as_a_median_of_three_cells": {"static": 9.71, "optical": 4.26}, "gap_at_Γ_eV": {"r²SCAN": 2.81, "r²SCAN+rVV10": 2.77, "PBEsol": 2.27, "HSE06": 3.54, "DD-PBE0": 4.12}}, "definitions": "An energy of solution is that of moving one atom from its own crystal (fcc Ag, relaxed in each semilocal method on a dense mesh), or from the vacuum, to the lowest site found in a cell. Any electrons go to or from the middle of that method's gap. A real contact sets another Fermi level, and each eV higher adds the charge × 1 eV, so a negative energy needn't mean that the metal dissolves. A charge is the whole cell's, and needn't be the guest's oxidation state. Its images are corrected by Kumagai and Oba's scheme. Charges from −1 to +2 were tried. A learned potential relaxed over 100 starts in a cell, in its voids and its bonds, and at each charge r²SCAN relaxed the lowest few and some others. The guest replaces no atom, so a slow reaction with the film could end lower. A charge has values only if r²SCAN leaves no loose electron, hole or spin in the film in at least half of the cells, though the film's own bonds may take up or give a pair of electrons. A level under 0 or over the gap lies in a band. Two of the film's atoms count as bonded up to 0.33 Å over their covalent radii's sum, unless both are Si, Ge, B or P and they share two or more N, O or C neighbours. A bond is listed as broken or made only if their distance also changes by over 0.5 Å, and a metal's contacts with metals, Si or Ge aren't listed.", "stablest_charge_at_mid-gap": {"r²SCAN": "+1", "r²SCAN+rVV10": "+1", "PBEsol": "+1", "HSE06": "+1", "DD-PBE0": "+1"}, "its_mean_energy_of_solution_eV": {"from_its_crystal": {"r²SCAN": 2.01, "r²SCAN+rVV10": 1.86, "PBEsol": 1.56}, "from_the_free_atom": {"r²SCAN": -0.86, "r²SCAN+rVV10": -1.32, "PBEsol": -1.52, "HSE06": -0.61, "DD-PBE0": -0.64}}, "references'_moments_μB": {"the_free_atom": 1.0}, "mean_charge_levels_over_the_valence_edge_eV": {"r²SCAN": {"+1/−1": 1.82}, "r²SCAN+rVV10": {"+1/−1": 1.82}, "PBEsol": {"+1/−1": 1.62}, "HSE06": {"+1/−1": 2.44}, "DD-PBE0": {"+1/−1": 2.74}}, "methods_agree_on": {"the_stablest_charge": true, "the_sign_from_its_crystal": true, "the_sign_from_the_free_atom": true}, "by_charge": {"−1": {"mean_from_its_crystal_eV": {"r²SCAN": 2.83, "r²SCAN+rVV10": 2.73, "PBEsol": 2.54}, "mean_from_the_free_atom_eV": {"r²SCAN": -0.04, "r²SCAN+rVV10": -0.44, "PBEsol": -0.55, "HSE06": 0.73, "DD-PBE0": 0.72}, "r²SCAN_lowest_sites": {"cell 1": {"from_its_crystal_eV": 2.84, "charge_correction_in_that_eV": 0.19, "film's_bonds_changed": {"broken": {"Al–N": 6}, "made": {"Al–N": 6}}, "neighbours_Å": "N 2.29, Al 2.31, Al 2.41, N 2.43, Al 2.64, Al 2.78", "guest's_Bader_charge_e": -0.85, "cell's_moment_μB": 0, "highest_filled_level": {"over_the_film's_valence_edge_eV": 1.16, "share_on_the_guest": 0.21}, "atoms_within_3.6_Å_of_the_guest_xyz": "N -1.66 -1.31 0.89; Al -1.84 0.58 -1.27; Al 1.64 0.60 -1.66; N 0.99 -0.12 2.22; Al -0.35 -1.58 2.08; Al 1.97 1.28 1.48; N 2.75 0.82 -0.19; N 1.08 2.69 0.71; Al -1.71 -2.50 -0.50; N -0.02 -2.93 -1.08; Al -3.06 -0.22 1.27; Al 0.63 3.28 -0.93; N 1.97 -0.99 -2.74; N -3.48 0.54 -0.44; N 0.94 -2.86 1.92; N -1.74 1.24 -2.89"}, "cell 2": {"from_its_crystal_eV": 2.64, "charge_correction_in_that_eV": 0.19, "film's_bonds_changed": {"broken": {"Al–N": 1}}, "neighbours_Å": "Al 2.43, N 2.45, Al 2.55, N 2.57, Al 2.58, Al 2.63, Al 2.89, Al 2.90", "guest's_Bader_charge_e": -0.83, "cell's_moment_μB": 0, "highest_filled_level": {"over_the_film's_valence_edge_eV": 1.33, "share_on_the_guest": 0.28}, "atoms_within_3.6_Å_of_the_guest_xyz": "Al -0.90 -2.23 -0.30; N 0.63 2.22 -0.83; Al 0.45 0.18 2.50; N -2.26 1.18 -0.38; Al 2.20 1.36 -0.05; Al -2.05 -0.11 -1.65; N 1.68 1.36 1.76; Al 2.03 -1.97 -0.60; Al -2.37 0.75 1.50; N 0.42 -2.36 -1.65; Al -1.23 2.66 -0.59; N -0.96 1.42 2.46; N 2.91 -0.22 -0.74; N -0.62 0.39 -2.92; N 0.01 -1.61 2.82; Al 0.43 -1.20 -3.13; N -2.60 -1.83 -1.13; Al 0.28 2.14 -2.63; Al 0.24 2.91 2.08"}, "cell 3": {"from_its_crystal_eV": 3.02, "charge_correction_in_that_eV": 0.16, "film's_bonds_changed": {"broken": {"Al–N": 2}, "made": {"Al–N": 1}}, "neighbours_Å": "N 2.21, Al 2.52, Al 2.54, Al 2.69, Al 3.06", "guest's_Bader_charge_e": -0.86, "cell's_moment_μB": 0, "atoms_within_3.6_Å_of_the_guest_xyz": "N -2.17 -0.38 0.13; Al 2.42 -0.60 -0.35; Al -0.67 0.00 -2.45; Al 1.45 1.91 -1.23; Al -1.74 -1.46 1.53; N -0.13 1.75 -2.49; Al 0.58 -1.35 2.68; N -1.01 -0.42 2.89; N 0.58 -1.21 -2.79; N -0.19 -2.66 1.63; N 2.97 1.18 -0.02; Al -3.11 1.22 0.39; Al -2.87 -1.36 -1.21; N -2.07 2.73 -0.02; Al -0.55 3.25 1.06; N 2.61 -2.15 0.75; Al 1.13 -3.26 0.54; N 2.10 -0.14 2.79; N 0.93 3.44 -0.14"}}}, "0": {"mean_from_its_crystal_eV": {"r²SCAN": 2.45, "r²SCAN+rVV10": 2.32, "PBEsol": 2.09}, "mean_from_the_free_atom_eV": {"r²SCAN": -0.42, "r²SCAN+rVV10": -0.85, "PBEsol": -1.0, "HSE06": 0.12, "DD-PBE0": 0.1}, "r²SCAN_lowest_sites": {"cell 1": {"from_its_crystal_eV": 2.51, "film's_bonds_changed": {"broken": {"Al–N": 5}, "made": {"Al–N": 6}}, "neighbours_Å": "N 2.19, N 2.26, Al 2.40, Al 2.55, N 2.64", "guest's_Bader_charge_e": -0.31, "cell's_moment_μB": 1.0, "guest's_Hirshfeld_moment_μB": 0.22, "highest_filled_level": {"over_the_film's_valence_edge_eV": 1.47, "share_on_the_guest": 0.23}, "lowest_empty_level": {"over_the_film's_valence_edge_eV": 2.28, "share_on_the_guest": 0.21}, "atoms_within_3.6_Å_of_the_guest_xyz": "N 1.07 1.82 0.61; N -1.34 -1.74 0.51; Al -1.85 -0.69 -1.37; Al 1.84 -0.15 -1.76; N 1.24 -0.81 2.19; Al 2.20 0.57 1.44; Al -0.09 -2.15 1.83; Al 0.82 2.58 -1.02; N 2.91 0.12 -0.27; Al -2.89 -0.92 1.17; Al 0.16 2.60 1.95; N -1.56 0.35 -2.84; N 1.70 1.63 -2.45; N -3.43 -0.23 -0.52; N -0.56 1.43 3.19"}, "cell 2": {"from_its_crystal_eV": 2.39, "film's_bonds_changed": {"broken": {"Al–N": 7}, "made": {"Al–N": 7}}, "neighbours_Å": "N 2.54, N 2.56, Al 2.66, Al 2.75, Al 2.81, Al 3.01, Al 3.13", "guest's_Bader_charge_e": -0.11, "cell's_moment_μB": 1.0, "guest's_Hirshfeld_moment_μB": 0.28, "highest_filled_level": {"over_the_film's_valence_edge_eV": 1.48, "share_on_the_guest": 0.3}, "atoms_within_3.6_Å_of_the_guest_xyz": "N 0.76 -2.24 0.92; N -0.69 0.76 -2.34; Al 1.68 1.13 1.71; Al -0.83 -2.59 -0.38; Al 0.30 2.25 -1.67; N 2.79 -0.01 0.44; N 1.57 -1.32 -1.98; Al 0.04 -0.96 -2.82; N -0.15 2.02 2.20; Al 2.64 0.06 -1.44; N -2.66 1.04 1.12; N -2.34 -1.99 0.55; Al -1.41 2.64 0.93; Al 0.66 -1.46 2.73; Al -1.56 0.85 2.74; N 2.12 1.93 -1.63; Al -3.30 -0.44 0.10; N -1.25 -2.22 -2.27; Al 2.77 -1.81 0.81; N -1.09 -0.90 3.15; Al -2.43 1.52 -1.99; N -0.74 3.39 -0.69"}, "cell 3": {"from_its_crystal_eV": 2.45, "film's_bonds_changed": {"broken": {"Al–N": 1}}, "neighbours_Å": "N 2.07, N 2.10, Al 2.66, Al 3.02, Al 3.04", "guest's_Bader_charge_e": 0.17, "cell's_moment_μB": 1.0, "guest's_Hirshfeld_moment_μB": 0.03, "atoms_within_3.6_Å_of_the_guest_xyz": "N 2.00 0.34 -0.42; N -1.96 -0.72 -0.24; Al -0.41 -0.38 -2.60; Al -1.57 -1.84 1.16; N -0.88 -0.80 2.52; Al 1.61 1.65 -1.70; Al 2.36 -1.34 -1.03; Al -0.35 2.92 0.69; Al 0.71 -1.74 2.39; N -1.87 2.38 -0.39; Al -2.94 0.89 0.01; N 0.09 1.37 -2.85; N 1.01 -1.56 -2.57; N 0.00 -3.04 1.29; N 2.19 -0.53 2.41; N 1.13 3.10 -0.54; Al 3.14 0.62 1.01; Al -1.54 0.87 2.91; N -0.25 2.31 2.49; Al 1.35 1.36 2.86; Al -2.65 -1.72 -1.57; Al -1.27 2.53 -2.17"}}}, "+1": {"mean_from_its_crystal_eV": {"r²SCAN": 2.01, "r²SCAN+rVV10": 1.86, "PBEsol": 1.56}, "mean_from_the_free_atom_eV": {"r²SCAN": -0.86, "r²SCAN+rVV10": -1.32, "PBEsol": -1.52, "HSE06": -0.61, "DD-PBE0": -0.64}, "r²SCAN_lowest_sites": {"cell 1": {"from_its_crystal_eV": 2.23, "charge_correction_in_that_eV": 0.08, "film's_bonds_changed": {"broken": {"Al–N": 4}, "made": {"Al–N": 3}}, "neighbours_Å": "N 2.10, N 2.15, N 2.47, Al 2.54, Al 2.56", "guest's_Bader_charge_e": 0.26, "cell's_moment_μB": 0, "highest_filled_level": {"over_the_film's_valence_edge_eV": -0.3, "share_on_the_guest": 0.21}, "atoms_within_3.6_Å_of_the_guest_xyz": "N 1.43 1.52 0.20; N -1.05 -1.84 0.38; N -2.11 0.48 -1.19; Al -1.36 -0.72 2.02; Al 1.81 0.90 -1.56; Al -1.84 -1.43 -1.29; Al 2.10 0.47 1.71; N 0.23 0.11 2.81; N 1.93 -1.06 -1.79; N 0.35 1.37 -2.67; Al 0.44 -2.97 0.52; Al 0.38 3.00 0.40; Al -1.24 2.00 -1.97; N -2.63 0.52 1.87; N -0.61 -1.85 -2.68; Al 2.99 -1.55 -0.31; Al -3.23 1.05 0.23; Al -0.03 -0.27 -3.50; N 3.52 -0.05 0.55"}, "cell 2": {"from_its_crystal_eV": 2.09, "charge_correction_in_that_eV": 0.09, "film's_bonds_changed": {"broken": {"Al–N": 7}, "made": {"Al–N": 7}}, "neighbours_Å": "N 2.43, N 2.50, Al 2.71, N 2.73, N 2.76, Al 2.82, Al 2.99", "guest's_Bader_charge_e": 0.4, "cell's_moment_μB": 0, "atoms_within_3.6_Å_of_the_guest_xyz": "N 0.74 -2.11 0.97; N -0.70 0.87 -2.24; Al -0.87 -2.54 -0.38; N 1.53 -1.21 -1.91; N 2.71 0.11 0.48; Al 1.77 1.25 1.81; Al 0.01 -0.88 -2.78; N -0.11 2.00 2.13; Al 0.28 2.41 -1.69; Al 2.63 0.17 -1.42; N -2.64 1.12 1.11; N -2.36 -1.91 0.57; Al 0.66 -1.38 2.80; Al -1.43 2.74 0.96; Al -1.56 0.92 2.75; N 2.08 2.04 -1.58; Al 2.76 -1.70 0.85; Al -3.33 -0.37 0.11; N -1.27 -2.13 -2.25; N -1.09 -0.82 3.17; Al -2.46 1.61 -1.96"}, "cell 3": {"from_its_crystal_eV": 1.73, "charge_correction_in_that_eV": 0.15, "film's_bonds_changed": {"broken": {"Al–N": 1}}, "neighbours_Å": "N 2.13, N 2.15, Al 2.72, N 2.73, Al 2.94", "guest's_Bader_charge_e": 0.25, "cell's_moment_μB": 0, "atoms_within_3.6_Å_of_the_guest_xyz": "N 2.04 0.31 -0.52; N -1.96 -0.79 -0.41; Al -0.55 -0.48 -2.62; N -0.96 -0.88 2.41; Al -1.65 -1.92 1.04; Al 1.51 1.58 -1.80; Al 2.29 -1.42 -1.11; Al -0.47 2.84 0.60; Al 0.62 -1.86 2.32; N -1.98 2.28 -0.49; Al -3.03 0.79 -0.10; N -0.01 1.26 -2.92; Al 2.97 0.44 1.06; N 0.90 -1.65 -2.60; N 2.10 -0.66 2.36; N 1.01 3.01 -0.62; N -0.37 2.23 2.40; Al 1.21 1.31 2.82; Al -1.64 0.77 2.81; N -0.10 -3.13 1.19; Al -1.37 2.44 -2.27"}}}}, "charges_with_no_value": {"+2": "In r²SCAN a hole lies in the film, or in a new bond between its anions, in most or all of the cells."}, "doubts": ["Some of these results are doubtful; see the notes after them."], "notes_on_the_results": {"doubts": ["At charge 0 in cell 2, the film ends 0.13 eV lower in r²SCAN once the guest is taken out again, and that gain isn't counted.", "At charge 0 in cell 3, in r²SCAN, r²SCAN+rVV10, PBEsol, HSE06 and DD-PBE0, an electron lies in the film, away from the guest.", "At charge +1 in cell 1, the film ends 0.13 eV lower in r²SCAN once the guest is taken out again, and that gain isn't counted.", "At charge +1 in cell 2, the film ends 0.13 eV lower in r²SCAN once the guest is taken out again, and that gain isn't counted."]}, "run_times": ["the guest's starting places, by geometry alone, 3 runs: 5 to 6 s each on 4 vCPUs (AMD EPYC 9755).", "relaxations with a learned potential, and not DFT, 24 runs (109 atoms): 3 to 15 s each on one shared H100.", "relaxations at each charge, in r²SCAN at the searches' cutoff, in our DFT code, 3 runs (109 atoms): 41 to 62 s each on one H100.", "single points in r²SCAN, then r²SCAN+rVV10, then PBEsol, with the search for lower states, in our DFT code, 12 runs (108 to 109 atoms): 38 to 355 s each on 8 vCPUs (AMD EPYC, AMD EPYC 9755).", "single points in HSE06, then DD-PBE0, with the search for lower states, in our DFT code, 3 runs (108 atoms): 12 to 17 s each on one H200.", "relaxations at each charge, in r²SCAN at the searches' cutoff, in our DFT code (109 atoms): 260 s on 4 vCPUs (AMD EPYC 9755).", "single points in HSE06, then DD-PBE0, with the search for lower states, in our DFT code, 9 runs (109 atoms): 13 to 35 s each on one H100.", "relaxations of the film with the guest taken out, in r²SCAN at the searches' cutoff, in our DFT code, 3 runs (108 atoms): 117 to 185 s each on 4 vCPUs (AMD EPYC 9755).", "single points in r²SCAN, with the search for lower states, in our DFT code, 2 runs (108 atoms): 73 to 105 s each on 8 vCPUs (AMD EPYC 9755).", "the free atom in r²SCAN, in our DFT code (1 atoms): 19 s on 8 vCPUs (AMD EPYC).", "the free atom in r²SCAN+rVV10, in our DFT code (1 atoms): 20 s on 8 vCPUs (AMD EPYC).", "the free atom in PBEsol, in our DFT code (1 atoms): 10 s on 8 vCPUs (AMD EPYC).", "the free atom in HSE06, in our DFT code (1 atoms): 25 s on 8 vCPUs (AMD EPYC).", "the free atom in DD-PBE0, in our DFT code (1 atoms): 23 s on 8 vCPUs (AMD EPYC).", "the guest's own crystal, relaxed in r²SCAN, in our DFT code (1 atoms): 9 s on 8 vCPUs (AMD EPYC).", "the guest's own crystal, relaxed in r²SCAN+rVV10, in our DFT code (1 atoms): 10 s on 8 vCPUs (AMD EPYC).", "the guest's own crystal, relaxed in PBEsol, in our DFT code (1 atoms): 7 s on 8 vCPUs (AMD EPYC)."]}